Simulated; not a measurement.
{"material": "amorphous Ge₂₈Sb₁₆Te₅₆", "family": "selector and phase-change alloys", "design": {"base": "Te", "second": "Ge", "second_percent": 28, "third": "Sb", "third_percent": 16, "fourth": null, "fourth_percent": 0}, "nominal_atomic_percent": {"Ge": 28.0, "Sb": 16.0, "Te": 56.0}, "method": "One cell of this glass, which learned potentials quenched from the melt and DFT then relaxed. One cell's values scatter about the glass's. The melts were cooled under a load, which was chosen to bring six trial glasses near their measured densities. So fast a quench leaves more disorder than a real glass has, and the composition may really crystallise or unmix. The cells were relaxed in r²SCAN+rVV10 at one k-point, without spin, first by VASP and then more tightly by our DFT code, which moved this cell's atoms by up to 0.52 Å. The density, the neighbours, the spectrum and HSE06's levels are our DFT code's, of the cells as it left them. The moduli, the formation energy and any dielectric constant are VASP's, of the cells as VASP had left them. A cell counts as relaxed if no force is over 0.15 eV/Å. A learned potential proposes how the ions follow a strain or a field, and directions in which it slides are pinned. That can leave one cell's modulus a fifth too high. The moduli are Voigt's averages, an upper bound. Neighbours are counted within 0.4 Å of the sum of their covalent radii but not across four-membered rings, and their means are over the atoms. The mean bond length averages each kind of bond's median. The formation energy is from the elements' crystals and molecules, whose runs had their own cutoff and k-meshes, with no correction. The electrons' responses are plain r²SCAN's. The spectrum is our DFT code's, of independent electrons on a 2×2×2 mesh, with the empty bands raised by HSE06's shift. Tauc's line is fitted where α is 100,000 to 400,000 per cm. The index is at 1550 nm, from that spectrum alone. The index leaves out the defects' absorption, below the Tauc gap or under 0.25 eV in r²SCAN. A nearly gapless cell's index can be a fifth from the others'. In plain r²SCAN this cell's gap is 0.48 eV at Γ, but 0.21 eV on the spectrum's mesh, so a gap at Γ overstates its band gap.", "check_against_measurements": {"summary": "Against measurements on chalcogenide films and glasses, this method's mean error, and its root-mean-square error in a change, were: density 3% low and 4% (32 cases, and 1 with no value); Young's modulus 14% low and 20% (32 cases); index 7% high and 11% (18 cases); dielectric constant κ 4% high and 24% (8 cases, and 2 with no value); Tauc gap 22% low and 29% (27 cases). Over amorphous materials of all sorts, they were 1% high and 2% for 50 bond lengths, and 1% high and 13% for 53 coordination numbers. Between like materials the Tauc gap did no better than predicting no change. There were too few cases to judge dielectric constant κ. No formation energy or thermal conductivity was compared. The check didn't have our DFT code's relaxation, spectra and levels, so the errors with those are untested.", "properties": {"density": {"bar": "met", "least_change_taken_as_resolved": "10%"}, "Young's modulus": {"bar": "missed, with an error in a change of 20%, against a bar of 13% and 44% for predicting no change", "least_change_taken_as_resolved": "22%"}, "refractive index": {"bar": "missed, with an error in a change of 11%, against a bar of 3.5% and 22% for predicting no change", "least_change_taken_as_resolved": "13%"}, "mean bond length": {"bar": "missed, with an error in a change of 2.7% among films, against a bar of 2% and 22% for predicting no change", "least_change_taken_as_resolved": "4%"}, "mean coordination number": {"bar": "missed, with an error in a change of 13% (15% among films), against a bar of 10% and 69% for predicting no change", "least_change_taken_as_resolved": "17%"}}, "failed": {"Tauc gap, between like materials": "an error in a change of 29%, against a bar of 9% and 24% for predicting no change"}}, "atoms_in_the_cell": {"Ge": 28, "Sb": 16, "Te": 56}, "density_g_per_cm3": 5.715, "youngs_modulus_gpa": null, "mean_coordination": 2.78, "mean_bond_length_angstrom": 2.775, "formation_energy_ev_per_atom": 0.045, "refractive_index": 4.975, "tauc_gap_ev": 0.513, "bulk_modulus_gpa": null, "shear_modulus_gpa": null, "hse06_gap_between_levels_at_gamma_ev": 0.655, "failures": ["It gave no response to a field. As VASP had left it, its ε∞ was very uneven or far too large, as a level in the gap can make it, and is left out."], "structure_from_the_learned_potential": {"cubic_cell_side_angstrom": 14.694, "positions_angstrom": {"Ge": [[4.616, 0.193, 7.939], [6.405, 4.694, 0.87], [6.321, 7.906, 8.868], [2.897, 10.305, 2.074], [0.246, 5.377, 11.965], [2.937, 8.443, 7.662], [11.068, 8.48, 8.752], [7.003, 2.555, 5.042], [14.633, 1.402, 0.919], [13.986, 11.036, 7.739], [5.245, 0.465, 10.357], [2.526, 13.445, 1.664], [12.097, 3.494, 13.961], [5.437, 13.082, 11.755], [1.835, 2.293, 8.734], [5.423, 7.355, 4.788], [1.3, 12.194, 8.941], [5.409, 4.191, 9.971], [6.203, 0.203, 1.878], [10.658, 13.043, 5.851], [13.694, 10.421, 11.299], [9.269, 9.668, 5.212], [13.366, 13.953, 0.351], [4.236, 11.893, 5.188], [7.971, 6.556, 10.264], [14.475, 12.561, 12.212], [8.226, 7.936, 14.148], [9.137, 2.14, 0.767]], "Sb": [[3.559, 2.675, 1.021], [14.232, 0.099, 6.145], [11.856, 7.048, 2.188], [10.657, 2.022, 6.989], [1.083, 6.932, 0.227], [13.0, 11.595, 5.238], [12.3, 2.505, 10.025], [0.791, 8.502, 10.657], [2.728, 3.486, 4.575], [0.579, 7.726, 4.239], [8.491, 11.178, 11.47], [9.126, 6.241, 6.522], [10.529, 11.453, 14.214], [13.175, 4.774, 8.444], [4.695, 7.202, 12.915], [9.483, 0.729, 11.117]], "Te": [[1.74, 10.951, 4.437], [2.406, 13.633, 7.064], [5.924, 7.485, 0.909], [12.415, 9.507, 13.315], [14.123, 2.754, 12.361], [7.862, 13.841, 12.904], [13.492, 5.498, 3.956], [8.137, 7.705, 3.933], [0.415, 11.987, 14.648], [9.551, 4.817, 9.058], [9.066, 14.402, 7.588], [1.179, 3.861, 2.159], [3.049, 4.95, 13.659], [12.304, 13.975, 12.513], [4.027, 0.575, 3.256], [12.248, 6.084, 14.136], [8.979, 4.743, 1.443], [8.737, 9.538, 7.763], [9.487, 3.81, 4.964], [9.574, 9.459, 1.256], [11.508, 12.821, 1.77], [8.832, 12.028, 4.236], [6.347, 5.933, 6.983], [13.921, 8.954, 1.85], [13.075, 0.062, 8.795], [9.775, 3.126, 12.704], [5.204, 9.682, 6.457], [1.171, 4.887, 9.368], [2.177, 9.038, 13.381], [2.82, 7.428, 2.462], [2.448, 0.48, 14.25], [4.167, 2.722, 7.342], [1.604, 13.864, 10.947], [12.644, 6.27, 10.779], [11.657, 0.58, 4.687], [6.377, 1.817, 14.519], [2.467, 5.941, 5.967], [12.033, 2.413, 1.59], [9.697, 8.295, 11.183], [6.845, 5.198, 12.238], [14.604, 8.499, 7.748], [0.251, 2.799, 6.251], [6.212, 13.752, 6.227], [6.627, 9.9, 13.138], [6.204, 12.493, 0.85], [6.573, 11.973, 9.571], [2.954, 10.302, 9.767], [8.273, 0.853, 3.309], [3.728, 2.444, 11.237], [5.598, 4.353, 3.506], [7.333, 1.914, 9.61], [0.361, 14.448, 3.018], [5.511, 10.746, 2.965], [3.978, 6.767, 9.829], [11.928, 11.06, 9.443], [11.813, 9.051, 5.182]]}}, "structure_relaxed_by_dft": {"cubic_cell_side_angstrom": 14.787, "positions_angstrom": {"Ge": [[4.595, 0.179, 7.811], [6.313, 4.848, 0.777], [6.173, 7.925, 9.028], [3.09, 10.559, 1.893], [0.423, 5.241, 11.928], [3.011, 8.567, 7.857], [11.153, 8.411, 8.858], [6.99, 2.457, 4.975], [14.538, 1.46, 0.769], [14.178, 11.131, 7.817], [5.336, 0.514, 10.203], [2.185, 13.285, 1.576], [12.112, 3.49, 13.882], [5.649, 13.18, 11.541], [1.726, 2.159, 8.553], [5.167, 7.418, 4.955], [1.294, 12.311, 9.137], [5.473, 4.261, 10.292], [6.372, 0.044, 1.94], [10.785, 13.103, 6.192], [13.806, 10.457, 11.461], [9.408, 9.681, 5.282], [13.266, 14.063, 0.436], [4.102, 12.257, 4.955], [7.955, 6.65, 10.358], [14.482, 12.644, 12.421], [8.295, 7.98, 14.231], [9.022, 2.192, 0.681]], "Sb": [[3.475, 2.07, 1.124], [14.224, 0.075, 6.165], [11.878, 6.822, 2.165], [10.694, 2.172, 7.01], [1.209, 6.875, 0.3], [13.122, 11.706, 5.332], [12.38, 2.539, 9.984], [1.026, 8.615, 10.948], [2.955, 3.651, 4.552], [0.616, 8.197, 4.106], [8.715, 11.195, 11.564], [9.025, 6.372, 6.546], [10.494, 11.587, 14.447], [13.313, 4.828, 8.448], [4.707, 7.292, 13.055], [9.569, 0.804, 11.096]], "Te": [[1.402, 10.991, 4.045], [2.334, 13.69, 7.175], [6.086, 7.6, 0.98], [12.324, 9.635, 13.419], [14.16, 2.681, 12.305], [7.904, 14.016, 12.839], [13.562, 5.214, 3.825], [8.093, 7.84, 3.991], [0.197, 11.98, 0.148], [9.593, 4.99, 9.118], [9.185, 14.678, 7.841], [0.86, 4.389, 2.201], [3.337, 5.015, 14.102], [12.185, 13.938, 12.713], [4.231, 0.423, 3.387], [12.456, 6.057, 14.229], [8.93, 4.721, 1.475], [8.788, 9.369, 7.814], [9.407, 3.844, 5.013], [9.713, 9.42, 1.277], [11.486, 12.873, 1.968], [8.973, 12.109, 4.522], [6.263, 6.008, 7.083], [13.869, 8.815, 1.775], [13.179, 0.083, 8.84], [9.77, 3.246, 12.698], [4.862, 9.893, 6.346], [1.214, 4.762, 9.322], [2.279, 9.201, 13.508], [2.945, 7.74, 2.452], [2.865, 14.722, 14.19], [4.091, 2.729, 7.243], [1.545, 13.978, 11.183], [12.949, 6.3, 10.869], [11.672, 0.528, 4.854], [6.191, 1.853, 14.787], [2.694, 6.042, 6.01], [12.059, 2.366, 1.432], [9.796, 8.301, 11.279], [6.928, 5.274, 12.434], [0.225, 8.667, 7.728], [0.21, 2.758, 6.239], [6.149, 13.724, 6.14], [6.742, 9.983, 13.129], [6.496, 12.476, 0.836], [7.022, 12.082, 9.452], [3.039, 10.437, 9.887], [8.449, 0.879, 3.263], [3.809, 2.396, 11.311], [5.665, 4.385, 3.497], [7.436, 2.078, 9.583], [0.496, 0.188, 2.995], [5.613, 10.913, 3.016], [3.955, 6.637, 10.154], [12.094, 11.019, 9.497], [11.995, 9.099, 5.346]]}}, "structure_as_vasp_had_left_it": {"cubic_cell_side_angstrom": 14.797, "positions_angstrom": {"Ge": [[4.654, 0.16, 7.913], [6.38, 4.797, 0.813], [6.272, 7.961, 8.966], [2.69, 10.55, 2.003], [0.366, 5.219, 12.038], [3.016, 8.513, 7.846], [11.177, 8.461, 8.825], [7.035, 2.516, 4.994], [14.509, 1.5, 0.821], [14.188, 11.101, 7.745], [5.341, 0.502, 10.327], [2.229, 13.442, 1.591], [12.09, 3.548, 13.984], [5.643, 13.187, 11.695], [1.779, 2.155, 8.652], [5.256, 7.47, 4.952], [1.306, 12.278, 9.065], [5.425, 4.258, 10.224], [6.254, 0.124, 1.917], [10.818, 13.106, 6.266], [13.774, 10.486, 11.389], [9.48, 9.698, 5.245], [13.265, 14.076, 0.4], [4.132, 12.209, 5.114], [7.999, 6.631, 10.313], [14.431, 12.671, 12.341], [8.347, 7.905, 14.277], [9.078, 2.108, 0.647]], "Sb": [[3.496, 2.318, 1.098], [14.258, 0.094, 6.154], [11.941, 6.965, 2.138], [10.758, 2.185, 6.93], [1.309, 6.842, 0.261], [13.356, 11.582, 5.136], [12.363, 2.57, 10.034], [0.916, 8.589, 10.862], [2.92, 3.56, 4.656], [0.513, 7.883, 4.157], [8.706, 11.198, 11.591], [9.075, 6.35, 6.522], [10.53, 11.547, 14.414], [13.366, 4.831, 8.482], [4.802, 7.386, 13.006], [9.563, 0.763, 11.07]], "Te": [[1.409, 11.051, 4.516], [2.4, 13.719, 7.172], [6.109, 7.54, 0.983], [12.394, 9.622, 13.398], [14.123, 2.663, 12.408], [7.944, 14.033, 12.924], [13.822, 5.359, 3.678], [8.14, 7.832, 3.986], [0.233, 12.057, 0.034], [9.649, 4.947, 9.109], [9.114, 14.78, 7.605], [1.231, 4.03, 2.172], [3.417, 5.059, 13.963], [12.106, 13.896, 12.676], [4.069, 0.527, 3.33], [12.359, 6.149, 14.177], [8.983, 4.693, 1.374], [8.822, 9.424, 7.772], [9.46, 3.883, 4.932], [9.807, 9.357, 1.294], [11.51, 12.83, 1.918], [9.026, 12.115, 4.493], [6.301, 5.988, 7.056], [13.958, 8.923, 1.793], [13.081, 0.133, 8.787], [9.774, 3.163, 12.727], [5.034, 9.888, 6.455], [1.236, 4.745, 9.446], [2.269, 9.121, 13.552], [2.889, 7.675, 2.52], [2.62, 0.21, 14.23], [4.154, 2.719, 7.36], [1.46, 13.999, 11.066], [12.931, 6.293, 10.913], [11.72, 0.488, 4.803], [6.263, 1.91, 14.703], [2.671, 6.05, 6.027], [12.074, 2.501, 1.578], [9.788, 8.345, 11.25], [6.917, 5.29, 12.377], [0.119, 8.603, 7.869], [0.229, 2.788, 6.273], [6.188, 13.745, 6.182], [6.805, 9.981, 13.259], [6.335, 12.527, 0.839], [6.95, 12.073, 9.559], [3.005, 10.414, 9.912], [8.372, 0.844, 3.261], [3.748, 2.401, 11.322], [5.623, 4.375, 3.478], [7.38, 2.125, 9.741], [0.276, 14.785, 2.969], [5.336, 10.89, 2.909], [3.985, 6.811, 10.11], [12.071, 11.087, 9.414], [12.049, 9.017, 5.362]]}}, "notes_on_the_results": {"why_null": "Values of youngs_modulus_gpa, bulk_modulus_gpa and shear_modulus_gpa that aren't known to be sound are left out."}, "run_times": ["melt and quench on a learned NEP in LAMMPS, and an anneal on PET-MAD-S 1.6, 6 runs (100 atoms): 822 to 1,520 s each on 4 vCPUs (AMD EPYC, Intel Xeon).", "r²SCAN+rVV10 relaxation in our DFT code, 5 runs (100 atoms): 73 to 175 s each on 8 vCPUs (AMD EPYC).", "r²SCAN optical spectrum and HSE06 levels in our DFT code, 5 runs (100 atoms): 117 to 167 s each on 16 vCPUs (AMD EPYC, Intel Xeon)."]}